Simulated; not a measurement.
{"formula": "BeCdGe2As4", "space_group": "I-4", "property": "band gap's change with temperature", "method": {"name": "the non-adiabatic theory of Allen, Heine and Cardona, with r²SCAN's electrons and harmonic phonons from displaced atoms in a supercell, and a learned potential's thermal expansion", "program": "VASP 6.6.1, with our DFT code for the Born charges, the electronic permittivity and the expansion's effect on the gap; UPET 0.3.1 for the learned potentials; phonopy 4.13.0 to test the phonons; and our own scripts for the force constants, the longest polar waves, Fröhlich's estimate and the expansion", "known_error": "In our tests on tetrahedral group IV, III–V and II–VI semiconductors, 12 slopes near 300 K were typically 12% off measurement, mostly too gentle, and 15 zero-point shifts 40% off (most against the values in Miglio et al., arXiv:2011.12765), mostly too large in size, but other crystals may err far more: in LiH the method missed nearly all of the gap's measured fall from 0 to 300 K."}, "notes": ["Each shift, and each change of the cell, is from the static crystal, whose atoms are at rest. A band edge's shift is positive upward in energy. The edges' wave vectors are the ground state's, and a real or warm crystal may order its valleys otherwise. Excitons, spin–orbit coupling and the phonons' anharmonicity are left out.", "The thermal expansion is by the quasi-harmonic approximation to first order, in the learned potential PET-OMAD, on a structure that the potential relaxed and DFT didn't. Its strains are put on the cell that is given, and DFT gives their effect on the gap.", "Such potentials' expansions are typically 10 to 20% off measurement, and sometimes far more, and they often err on which axis expands more.", "The phonons were calculated in one supercell, of 64 atoms and with one wave vector for its electrons, and interpolated to a mesh of 16×16×16, with a correction for longer polar waves.", "Fröhlich's binding, αħω, is what the field of the polar phonons alone would give a carrier at its band edge, and is only for comparison. Its mass is the square of the mean of √m over directions and over the edge's bands, a polar phonon's energy from the edge.", "A band edge's k is in the reciprocal vectors of the cell that is given.", "The gap at 300 K is the ground state's gap plus the shift, so it has that gap's error."], "values": {"slope_at_300_K_meV_per_K": -0.31, "zero_point_shift_meV": -49, "shift_at_300_K_meV": -113, "change_from_0_to_300_K_meV": -64, "band_gap_at_300_K_in_r²SCAN_eV": 0.53, "by_vibrations_at_a_fixed_lattice": {"slope_at_300_K_meV_per_K": -0.27, "zero_point_shift_meV": -41, "shift_at_300_K_meV": -99}, "by_thermal_expansion": {"slope_at_300_K_meV_per_K": -0.04, "zero_point_shift_meV": -8, "shift_at_300_K_meV": -14}, "valence_edge_at_a_fixed_lattice": {"at": "Γ", "slope_at_300_K_meV_per_K": 0.12, "zero_point_shift_meV": 18, "shift_at_300_K_meV": 43}, "conduction_edge_at_a_fixed_lattice": {"at": "the zone-boundary point k = (0.5, 0.5, 0)", "slope_at_300_K_meV_per_K": -0.16, "zero_point_shift_meV": -23, "shift_at_300_K_meV": -56}, "frohlich_coupling": {"hole": 0.1, "electron": 0.087}, "frohlich_binding_meV": {"hole": 3, "electron": 3}, "frohlich_mass_m_e": {"hole": 0.28, "electron": 0.22}, "mean_electronic_permittivity": 13.0, "mean_static_permittivity": 14.7, "mean_polar_phonon_meV": 32, "mean_phonon_meV": 25, "rms_displacement_along_one_axis_pm": {"Be": {"0 K": 7.1, "300 K": 10.5}, "Ge": {"0 K": 4.1, "300 K": 8.7}, "As": {"0 K": 4.1, "300 K": 8.8}, "Cd": {"0 K": 4.3, "300 K": 10.8}}, "volume_change_in_a_learned_potential_percent": {"0 K": 0.53, "300 K": 0.85}, "axes_change_at_300_K_in_a_learned_potential_percent": {"a": 0.25, "c": 0.36}}, "structure": {"cell": {"a": 5.66, "c": 11.203}, "sites": [["Be", "2a", 0, 0, 0], ["Cd", "2c", 0, 0.5, 0.25], ["Ge", "2b", 0, 0, 0.5], ["Ge", "2d", 0, 0.5, 0.75], ["As", "8g", 0.2254, 0.2497, 0.8849]], "relaxed_in": "r²SCAN", "starting_structure": "a calculated one from the Open Quantum Materials Database"}, "ground_state": {"method": "r²SCAN", "program": "our DFT code", "energy_above_hull_meV_per_atom": 39, "band_gap_eV": 0.64, "magnetic_order": "none"}, "notes_on_the_results": {"notes": ["A second learned potential, PET-MAD, gives its own expansion, likewise of a structure that it relaxed, which moves the gap by −8 meV at 0 K and −13 meV at 300 K, with a slope of −0.032 meV/K.", "Halving that mesh moves the shifts at 0 and 300 K by 3 and 0 meV, and the slope by 0.01 meV/K.", "In VASP's runs for the vibrations, the gap between the wave vectors of the ground state's edges is 0.63 eV before any shift.", "The remaining notes are on the crystal's structure and ground state.", "At its size, the gap in r²SCAN is typically 20 to 40% too narrow, by our tests, and can be under half the real one."]}, "run_times": {"this_property": ["Our DFT code, r²SCAN single point, 8 runs (8 atoms, 200 k-points): 10 to 14 s each on 4 vCPUs (AMD EPYC), summing to 96 s.", "Our DFT code, r²SCAN DFPT permittivity and Born charges with their ground state (8 atoms, 200 k-points, further k-points of its own for the field's response): 1.9 min on 16 vCPUs (AMD EPYC).", "The learned potential PET-OMAD, relaxation, and quasi-harmonic phonons in supercells (8-atom unit cell): 2.0 min on 4 vCPUs (AMD EPYC).", "Our DFT code, r²SCAN single point with band energies, 9 runs (8 atoms, 128 k-points): from 10 s (bands at 3 k-points) to 21 s (bands at 44 k-points) on 4 vCPUs (AMD EPYC), summing to 2.7 min.", "The learned potential PET-MAD, relaxation, and quasi-harmonic phonons in supercells (8-atom unit cell): 3.4 min on 4 vCPUs (AMD EPYC)."]}}